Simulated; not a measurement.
{"formula": "Sc4GeAs2P", "space_group": "P2/m", "property": "Bader charges", "method": {"name": "r²SCAN, with Bader's analysis of the density", "program": "our DFT code", "known_error": "In our tests on over 100 crystals, our DFT code's and VASP's mean charges of an element differed by 0.01 e in the median, and by about 0.3 e at most, in perchlorates, where our DFT code's match a calculation with all the electrons."}, "notes": ["A Bader charge is not an oxidation state: in a salt it's usually smaller, and in an alloy it also counts how the atoms share the space.", "Our own script averages the atoms' charges, and gives any maximum of the density on a bond between two like atoms of a non-metal or metalloid to those atoms.", "Electrons between the atoms, as in an electride, count as an atom's unless the density has a maximum there."], "structure": {"cell": {"a": 6.675, "b": 3.8, "c": 6.734, "beta": 108.97}, "sites": [["Sc", "2m", 0.2447, 0, 0.7436], ["Sc", "2n", 0.2512, 0.5, 0.2574], ["Ge", "1a", 0, 0, 0], ["As", "1e", 0.5, 0.5, 0], ["As", "1g", 0.5, 0, 0.5], ["P", "1f", 0, 0.5, 0.5]], "relaxed_in": "r²SCAN", "starting_structure": "a calculated one from the Alexandria database"}, "values": {"mean_charges_e": {"Sc": 1.65, "Ge": -1.58, "As": -1.63, "P": -1.75}, "mean_basin_volumes_Å3": {"Sc": 11.1, "Ge": 29.7, "As": 29.5, "P": 28.4}}, "ground_state": {"method": "r²SCAN", "program": "our DFT code", "energy_above_hull_meV_per_atom": 79, "magnetic_order": "none"}, "run_times": {"this_property": ["Our DFT code, r²SCAN single point with Bader charges (8 atoms, 560 k-points): 15 s on 16 vCPUs (AMD EPYC)."]}}